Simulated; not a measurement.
{"formula": "Ba3Cu2Al7", "space_group": "R-3m", "property": "electric field gradients and quadrupole couplings", "method": {"name": "r²SCAN", "program": "dft", "known_error": "In our tests on 74 crystals, 83 quadrupole couplings of various elements lay typically 10% from the measured ones, and within 25% four times in five, though small ones can be far off."}, "notes": ["The gradients are for atoms at rest. Vzz is the tensor's principal value of largest size. A coupling is the size of eQVzz/h, for the isotope's tabulated quadrupole moment Q (Stone, IAEA, INDC(NDS)-0833, 2021). A site's number counts its element's sites in the structure's order."], "structure": {"cell": {"a": 5.932, "c": 26.628}, "sites": [["Ba", "3a", 0, 0, 0], ["Ba", "6c", 0, 0, 0.1437], ["Cu", "6c", 0, 0, 0.3349], ["Al", "3b", 0, 0, 0.5], ["Al", "18h", 0.1662, 0.8338, 0.2609]], "relaxed_in": "r²SCAN", "starting_structure": "a calculated one from the Open Quantum Materials Database"}, "values": {"sites": {"Ba1": {"Vzz_1e21_V_per_m2": 15.8, "asymmetry": 0.0, "isotope": "137Ba", "quadrupole_coupling_size_MHz": 90.4, "highest_NQR_line_MHz": 45.2}, "Ba2": {"Vzz_1e21_V_per_m2": -1.36, "asymmetry": 0.0, "isotope": "137Ba", "quadrupole_coupling_size_MHz": 7.75, "highest_NQR_line_MHz": 3.88}, "Cu": {"Vzz_1e21_V_per_m2": -1.02, "asymmetry": 0.0, "Vzz_axis": "along c", "isotope": "63Cu", "quadrupole_coupling_size_MHz": 5.43, "highest_NQR_line_MHz": 2.72}, "Al1": {"Vzz_1e21_V_per_m2": 0.92, "asymmetry": 0.0, "isotope": "27Al", "quadrupole_coupling_size_MHz": 3.25, "highest_NQR_line_MHz": 0.974}, "Al2": {"Vzz_1e21_V_per_m2": -0.84, "asymmetry": 0.59, "isotope": "27Al", "quadrupole_coupling_size_MHz": 2.97, "highest_NQR_line_MHz": 0.841}}}, "ground_state": {"method": "r²SCAN", "program": "dft", "energy_above_hull_meV_per_atom": 89, "magnetic_order": "none"}, "notes_on_the_results": {"notes": ["By Löwdin's projections, Cu's d orbitals hold 9.72 electrons, and dxy + dx²−y² − (dxz + dyz)/2 − dz² is +0.05, with z along the axis of Vzz. These counts move charge from anions to cations, so they compare only between sites with like neighbours, and to about 0.03 electron. A positive imbalance makes Vzz more positive, but uneven p orbitals, which aren't counted, often outweigh it.", "At Ba1, Ba2, Al1 and Al2, a coarser mesh of k-points may change the gradient by up to a quarter, or by 0.04 × 10²¹ V/m² where it is small."]}, "run_times": {"this_property": ["r²SCAN single point with electric field gradients (12 atoms, 864 k-points): 6 s on 16 vCPUs (AMD EPYC).", "r²SCAN single point with electric field gradients (12 atoms, 392 k-points): 33 s on 4 vCPUs (Intel Xeon).", "r²SCAN single point (12 atoms, 392 k-points): 56 s on 4 vCPUs (Intel Xeon).", "Together these used 7.5 vCPU-minutes."]}}